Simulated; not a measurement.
{"series": "A molecule breaks one of a surface atom's bonds (the etchant: H₂O; the surface: Ge(110), with one H on each top Ge atom; the site: 1; the bond: to *GeH (a chain bond); the atom's end groups: (OH)₂; the atom's bonds to the solid: 2; the earlier steps: 1 × H₂O)", "what_changes": "the proton's relay", "about": "These values are gathered from the members' own records, and the series may have further members that aren't given here. A pair of members is compared in the methods that have both. The methods disagree on it if two put it in opposite orders, each by more than any stated margin, and it's otherwise too close to tell if one is within that margin. Signs are counted likewise. A percentage is null where the mean size is within the margin. Agreement between methods doesn't show that they're right.", "quantities": [{"quantity": "the barrier from the lowest earlier minimum on the surface to the saddle, in eV", "methods_and_checks": ["Plane-wave PAW DFT on slabs in VASP 6.6.1, with no zero-point terms. A learned potential proposed the structures, r²SCAN+rVV10 converged them, and any other method is a single point on those. Where 17 saddles from the same search were set against experiments, mostly for small molecules on silicon and metals, r²SCAN+rVV10's energy from the gas was off by 0.38 eV on average (70% of their mean size), and too low in 16. Against seven measured activation energies of eliminations from silanes, halodisilanes and germanes in the gas, r²SCAN+rVV10 with zero-point terms was off by 0.18 eV on average (8%), and missed our mark on the changes between like reactions (0.28 eV off, or about 100% of their mean size). On those molecules ωB97M-V (7%) and CCSD(T) (5%) met our marks. The highest step of one atom's removal didn't predict the measured activation energies of eight whole etches of Si and SiO₂, and missed our mark. Three of those, all by halogens or their atoms, had a stage for which no path to a stable product was found, and the other five were off by 0.8 eV on average (about 80%). These checks, and any counts of repeated searches, are from calculations in our DFT code, another code. The quickest 26 of 28 steps that were searched afresh in both codes had the same sort of outcome, though in one a search found only a part of the path. Their r²SCAN+rVV10 barriers and other energies differed by a mean 0.018 eV (under 2%), and by at most 0.05 eV but for two reaction energies (0.13 and 0.28 eV), whose searches probably found different products. The other 2 weren't compared. RPBE has no dispersion term, so can put a state that dispersion binds, as it does a large adsorbed molecule, far too high. The methods' agreement is therefore also counted without it. A value “on a cluster” is a hybrid's on the slab, corrected to the named method on a cluster that is cut from it, and so isn't independent of that hybrid's."], "members": [{"member": "H₂O", "note": "Only a later part of the step has a saddle. Earlier steps pressed their atoms into a tight place, and the value includes the relief of any strain there."}, {"member": "NH₃", "note": "Earlier steps pressed their atoms into a tight place, and the value includes the relief of any strain there.", "r²SCAN+rVV10": 1.65, "HSE06-D3(BJ)": 1.8, "rev-vdW-DF2": 1.58, "RPBE": 1.94, "ωB97M-V on a cluster": 1.84}, {"member": "none", "note": "Earlier steps pressed their atoms into a tight place, and the value includes the relief of any strain there.", "r²SCAN+rVV10": 1.68, "HSE06-D3(BJ)": 1.85, "rev-vdW-DF2": 1.63, "RPBE": 1.95, "ωB97M-V on a cluster": 1.84}], "agreement": {"margin": 0.03, "all methods but RPBE and ωB97M-V on a cluster": {"on_each_member's_sign": {"agree": 2, "disagree": 0}, "on_each_pair's_order": {"agree": 0, "disagree": 0, "too_close_to_tell": 1}}, "all methods": {"on_each_member's_sign": {"agree": 2, "disagree": 0}, "on_each_pair's_order": {"agree": 0, "disagree": 0, "too_close_to_tell": 1}}, "HSE06-D3(BJ) against r²SCAN+rVV10": {"on_each_member's_sign": {"agree": 2, "disagree": 0}, "on_each_pair's_order": {"agree": 0, "disagree": 0, "too_close_to_tell": 1}, "mean_difference": 0.16, "mean_absolute_difference_as_percent_of_the_mean_size": 9.6, "mean_absolute_difference_in_changes_between_members_as_percent_of_their_mean_size": 66.7}, "rev-vdW-DF2 against r²SCAN+rVV10": {"on_each_member's_sign": {"agree": 2, "disagree": 0}, "on_each_pair's_order": {"agree": 0, "disagree": 0, "too_close_to_tell": 1}, "mean_difference": -0.06, "mean_absolute_difference_as_percent_of_the_mean_size": 3.6, "mean_absolute_difference_in_changes_between_members_as_percent_of_their_mean_size": 66.7}, "RPBE against r²SCAN+rVV10": {"on_each_member's_sign": {"agree": 2, "disagree": 0}, "on_each_pair's_order": {"agree": 0, "disagree": 0, "too_close_to_tell": 1}, "mean_difference": 0.28, "mean_absolute_difference_as_percent_of_the_mean_size": 16.8, "mean_absolute_difference_in_changes_between_members_as_percent_of_their_mean_size": 66.7}, "ωB97M-V on a cluster against r²SCAN+rVV10": {"on_each_member's_sign": {"agree": 2, "disagree": 0}, "on_each_pair's_order": {"agree": 0, "disagree": 0, "too_close_to_tell": 1}, "mean_difference": 0.175, "mean_absolute_difference_as_percent_of_the_mean_size": 10.5, "mean_absolute_difference_in_changes_between_members_as_percent_of_their_mean_size": 100.0}}}, {"quantity": "the largest rise on the whole way from the reactants to the products, any desorption included, in eV", "methods_and_checks": ["Plane-wave PAW DFT on slabs in VASP 6.6.1, with no zero-point terms. A learned potential proposed the structures, r²SCAN+rVV10 converged them, and any other method is a single point on those. Where 17 saddles from the same search were set against experiments, mostly for small molecules on silicon and metals, r²SCAN+rVV10's energy from the gas was off by 0.38 eV on average (70% of their mean size), and too low in 16. Against seven measured activation energies of eliminations from silanes, halodisilanes and germanes in the gas, r²SCAN+rVV10 with zero-point terms was off by 0.18 eV on average (8%), and missed our mark on the changes between like reactions (0.28 eV off, or about 100% of their mean size). On those molecules ωB97M-V (7%) and CCSD(T) (5%) met our marks. The highest step of one atom's removal didn't predict the measured activation energies of eight whole etches of Si and SiO₂, and missed our mark. Three of those, all by halogens or their atoms, had a stage for which no path to a stable product was found, and the other five were off by 0.8 eV on average (about 80%). These checks, and any counts of repeated searches, are from calculations in our DFT code, another code. The quickest 26 of 28 steps that were searched afresh in both codes had the same sort of outcome, though in one a search found only a part of the path. Their r²SCAN+rVV10 barriers and other energies differed by a mean 0.018 eV (under 2%), and by at most 0.05 eV but for two reaction energies (0.13 and 0.28 eV), whose searches probably found different products. The other 2 weren't compared. RPBE has no dispersion term, so can put a state that dispersion binds, as it does a large adsorbed molecule, far too high. The methods' agreement is therefore also counted without it. A value “on a cluster” is a hybrid's on the slab, corrected to the named method on a cluster that is cut from it, and so isn't independent of that hybrid's."], "members": [{"member": "H₂O", "note": "Only a later part of the step has a saddle. Earlier steps pressed their atoms into a tight place, and the value includes the relief of any strain there."}, {"member": "NH₃", "note": "Earlier steps pressed their atoms into a tight place, and the value includes the relief of any strain there.", "r²SCAN+rVV10": 1.65, "HSE06-D3(BJ)": 1.8, "rev-vdW-DF2": 1.58, "RPBE": 1.94, "ωB97M-V on a cluster": 1.84}, {"member": "none", "note": "Earlier steps pressed their atoms into a tight place, and the value includes the relief of any strain there.", "r²SCAN+rVV10": 1.68, "HSE06-D3(BJ)": 1.85, "rev-vdW-DF2": 1.63, "RPBE": 1.95, "ωB97M-V on a cluster": 1.84}], "agreement": {"margin": 0.03, "all methods but RPBE and ωB97M-V on a cluster": {"on_each_member's_sign": {"agree": 2, "disagree": 0}, "on_each_pair's_order": {"agree": 0, "disagree": 0, "too_close_to_tell": 1}}, "all methods": {"on_each_member's_sign": {"agree": 2, "disagree": 0}, "on_each_pair's_order": {"agree": 0, "disagree": 0, "too_close_to_tell": 1}}, "HSE06-D3(BJ) against r²SCAN+rVV10": {"on_each_member's_sign": {"agree": 2, "disagree": 0}, "on_each_pair's_order": {"agree": 0, "disagree": 0, "too_close_to_tell": 1}, "mean_difference": 0.16, "mean_absolute_difference_as_percent_of_the_mean_size": 9.6, "mean_absolute_difference_in_changes_between_members_as_percent_of_their_mean_size": 66.7}, "rev-vdW-DF2 against r²SCAN+rVV10": {"on_each_member's_sign": {"agree": 2, "disagree": 0}, "on_each_pair's_order": {"agree": 0, "disagree": 0, "too_close_to_tell": 1}, "mean_difference": -0.06, "mean_absolute_difference_as_percent_of_the_mean_size": 3.6, "mean_absolute_difference_in_changes_between_members_as_percent_of_their_mean_size": 66.7}, "RPBE against r²SCAN+rVV10": {"on_each_member's_sign": {"agree": 2, "disagree": 0}, "on_each_pair's_order": {"agree": 0, "disagree": 0, "too_close_to_tell": 1}, "mean_difference": 0.28, "mean_absolute_difference_as_percent_of_the_mean_size": 16.8, "mean_absolute_difference_in_changes_between_members_as_percent_of_their_mean_size": 66.7}, "ωB97M-V on a cluster against r²SCAN+rVV10": {"on_each_member's_sign": {"agree": 2, "disagree": 0}, "on_each_pair's_order": {"agree": 0, "disagree": 0, "too_close_to_tell": 1}, "mean_difference": 0.175, "mean_absolute_difference_as_percent_of_the_mean_size": 10.5, "mean_absolute_difference_in_changes_between_members_as_percent_of_their_mean_size": 100.0}}}, {"quantity": "the saddle's energy from the gas, in eV", "methods_and_checks": ["Plane-wave PAW DFT on slabs in VASP 6.6.1, with no zero-point terms. A learned potential proposed the structures, r²SCAN+rVV10 converged them, and any other method is a single point on those. Where 17 saddles from the same search were set against experiments, mostly for small molecules on silicon and metals, r²SCAN+rVV10's energy from the gas was off by 0.38 eV on average (70% of their mean size), and too low in 16. Against seven measured activation energies of eliminations from silanes, halodisilanes and germanes in the gas, r²SCAN+rVV10 with zero-point terms was off by 0.18 eV on average (8%), and missed our mark on the changes between like reactions (0.28 eV off, or about 100% of their mean size). On those molecules ωB97M-V (7%) and CCSD(T) (5%) met our marks. The highest step of one atom's removal didn't predict the measured activation energies of eight whole etches of Si and SiO₂, and missed our mark. Three of those, all by halogens or their atoms, had a stage for which no path to a stable product was found, and the other five were off by 0.8 eV on average (about 80%). These checks, and any counts of repeated searches, are from calculations in our DFT code, another code. The quickest 26 of 28 steps that were searched afresh in both codes had the same sort of outcome, though in one a search found only a part of the path. Their r²SCAN+rVV10 barriers and other energies differed by a mean 0.018 eV (under 2%), and by at most 0.05 eV but for two reaction energies (0.13 and 0.28 eV), whose searches probably found different products. The other 2 weren't compared. RPBE has no dispersion term, so can put a state that dispersion binds, as it does a large adsorbed molecule, far too high. The methods' agreement is therefore also counted without it. A value “on a cluster” is a hybrid's on the slab, corrected to the named method on a cluster that is cut from it, and so isn't independent of that hybrid's."], "members": [{"member": "H₂O", "note": "Only a later part of the step has a saddle. Earlier steps pressed their atoms into a tight place, and the value includes the relief of any strain there."}, {"member": "NH₃", "note": "Earlier steps pressed their atoms into a tight place, and the value includes the relief of any strain there.", "r²SCAN+rVV10": 0.64, "HSE06-D3(BJ)": 0.87, "rev-vdW-DF2": 0.62, "RPBE": 1.57, "ωB97M-V on a cluster": 0.93}, {"member": "none", "note": "Earlier steps pressed their atoms into a tight place, and the value includes the relief of any strain there.", "r²SCAN+rVV10": 1.19, "HSE06-D3(BJ)": 1.39, "rev-vdW-DF2": 1.18, "RPBE": 1.78, "ωB97M-V on a cluster": 1.4}], "agreement": {"margin": 0.03, "all methods but RPBE and ωB97M-V on a cluster": {"on_each_member's_sign": {"agree": 2, "disagree": 0}, "on_each_pair's_order": {"agree": 1, "disagree": 0}}, "all methods": {"on_each_member's_sign": {"agree": 2, "disagree": 0}, "on_each_pair's_order": {"agree": 1, "disagree": 0}}, "HSE06-D3(BJ) against r²SCAN+rVV10": {"on_each_member's_sign": {"agree": 2, "disagree": 0}, "on_each_pair's_order": {"agree": 1, "disagree": 0}, "mean_difference": 0.215, "mean_absolute_difference_as_percent_of_the_mean_size": 23.5, "mean_absolute_difference_in_changes_between_members_as_percent_of_their_mean_size": 5.5}, "rev-vdW-DF2 against r²SCAN+rVV10": {"on_each_member's_sign": {"agree": 2, "disagree": 0}, "on_each_pair's_order": {"agree": 1, "disagree": 0}, "mean_difference": -0.015, "mean_absolute_difference_as_percent_of_the_mean_size": 1.6, "mean_absolute_difference_in_changes_between_members_as_percent_of_their_mean_size": 1.8}, "RPBE against r²SCAN+rVV10": {"on_each_member's_sign": {"agree": 2, "disagree": 0}, "on_each_pair's_order": {"agree": 1, "disagree": 0}, "mean_difference": 0.76, "mean_absolute_difference_as_percent_of_the_mean_size": 83.1, "mean_absolute_difference_in_changes_between_members_as_percent_of_their_mean_size": 61.8}, "ωB97M-V on a cluster against r²SCAN+rVV10": {"on_each_member's_sign": {"agree": 2, "disagree": 0}, "on_each_pair's_order": {"agree": 1, "disagree": 0}, "mean_difference": 0.25, "mean_absolute_difference_as_percent_of_the_mean_size": 27.3, "mean_absolute_difference_in_changes_between_members_as_percent_of_their_mean_size": 14.5}}}, {"quantity": "the adsorption energy, in eV", "methods_and_checks": ["Plane-wave PAW DFT on slabs in VASP 6.6.1, with no zero-point terms. A learned potential proposed the structures, r²SCAN+rVV10 converged them, and any other method is a single point on those. Where 17 saddles from the same search were set against experiments, mostly for small molecules on silicon and metals, r²SCAN+rVV10's energy from the gas was off by 0.38 eV on average (70% of their mean size), and too low in 16. Against seven measured activation energies of eliminations from silanes, halodisilanes and germanes in the gas, r²SCAN+rVV10 with zero-point terms was off by 0.18 eV on average (8%), and missed our mark on the changes between like reactions (0.28 eV off, or about 100% of their mean size). On those molecules ωB97M-V (7%) and CCSD(T) (5%) met our marks. The highest step of one atom's removal didn't predict the measured activation energies of eight whole etches of Si and SiO₂, and missed our mark. Three of those, all by halogens or their atoms, had a stage for which no path to a stable product was found, and the other five were off by 0.8 eV on average (about 80%). These checks, and any counts of repeated searches, are from calculations in our DFT code, another code. The quickest 26 of 28 steps that were searched afresh in both codes had the same sort of outcome, though in one a search found only a part of the path. Their r²SCAN+rVV10 barriers and other energies differed by a mean 0.018 eV (under 2%), and by at most 0.05 eV but for two reaction energies (0.13 and 0.28 eV), whose searches probably found different products. The other 2 weren't compared. RPBE has no dispersion term, so can put a state that dispersion binds, as it does a large adsorbed molecule, far too high. The methods' agreement is therefore also counted without it. A value “on a cluster” is a hybrid's on the slab, corrected to the named method on a cluster that is cut from it, and so isn't independent of that hybrid's."], "members": [{"member": "H₂O", "note": "Its own record lists a doubt. Its path starts with one bond already parted, for which no saddle was located. Earlier steps pressed their atoms into a tight place, and the value includes the relief of any strain there.", "r²SCAN+rVV10": -1.02, "HSE06-D3(BJ)": -0.91, "rev-vdW-DF2": -0.96, "RPBE": -0.38, "ωB97M-V on a cluster": -0.93}, {"member": "NH₃", "note": "Earlier steps pressed their atoms into a tight place, and the value includes the relief of any strain there.", "r²SCAN+rVV10": -1.0, "HSE06-D3(BJ)": -0.93, "rev-vdW-DF2": -0.96, "RPBE": -0.37, "ωB97M-V on a cluster": -0.91}, {"member": "none", "note": "Earlier steps pressed their atoms into a tight place, and the value includes the relief of any strain there.", "r²SCAN+rVV10": -0.49, "HSE06-D3(BJ)": -0.46, "rev-vdW-DF2": -0.45, "RPBE": -0.18, "ωB97M-V on a cluster": -0.44}], "agreement": {"margin": 0.03, "all methods but RPBE and ωB97M-V on a cluster": {"on_each_member's_sign": {"agree": 3, "disagree": 0}, "on_each_pair's_order": {"agree": 2, "disagree": 0, "too_close_to_tell": 1}}, "all methods": {"on_each_member's_sign": {"agree": 3, "disagree": 0}, "on_each_pair's_order": {"agree": 2, "disagree": 0, "too_close_to_tell": 1}}, "HSE06-D3(BJ) against r²SCAN+rVV10": {"on_each_member's_sign": {"agree": 3, "disagree": 0}, "on_each_pair's_order": {"agree": 2, "disagree": 0, "too_close_to_tell": 1}, "mean_difference": 0.07, "mean_absolute_difference_as_percent_of_the_mean_size": 8.4, "mean_absolute_difference_in_changes_between_members_as_percent_of_their_mean_size": 15.1}, "rev-vdW-DF2 against r²SCAN+rVV10": {"on_each_member's_sign": {"agree": 3, "disagree": 0}, "on_each_pair's_order": {"agree": 2, "disagree": 0, "too_close_to_tell": 1}, "mean_difference": 0.0467, "mean_absolute_difference_as_percent_of_the_mean_size": 5.6, "mean_absolute_difference_in_changes_between_members_as_percent_of_their_mean_size": 3.8}, "RPBE against r²SCAN+rVV10": {"on_each_member's_sign": {"agree": 3, "disagree": 0}, "on_each_pair's_order": {"agree": 2, "disagree": 0, "too_close_to_tell": 1}, "mean_difference": 0.527, "mean_absolute_difference_as_percent_of_the_mean_size": 62.9, "mean_absolute_difference_in_changes_between_members_as_percent_of_their_mean_size": 62.3}, "ωB97M-V on a cluster against r²SCAN+rVV10": {"on_each_member's_sign": {"agree": 3, "disagree": 0}, "on_each_pair's_order": {"agree": 2, "disagree": 0, "too_close_to_tell": 1}, "mean_difference": 0.0767, "mean_absolute_difference_as_percent_of_the_mean_size": 9.2, "mean_absolute_difference_in_changes_between_members_as_percent_of_their_mean_size": 7.5}}}, {"quantity": "the reaction energy, in eV", "methods_and_checks": ["Plane-wave PAW DFT on slabs in VASP 6.6.1, with no zero-point terms. A learned potential proposed the structures, r²SCAN+rVV10 converged them, and any other method is a single point on those. Where 17 saddles from the same search were set against experiments, mostly for small molecules on silicon and metals, r²SCAN+rVV10's energy from the gas was off by 0.38 eV on average (70% of their mean size), and too low in 16. Against seven measured activation energies of eliminations from silanes, halodisilanes and germanes in the gas, r²SCAN+rVV10 with zero-point terms was off by 0.18 eV on average (8%), and missed our mark on the changes between like reactions (0.28 eV off, or about 100% of their mean size). On those molecules ωB97M-V (7%) and CCSD(T) (5%) met our marks. The highest step of one atom's removal didn't predict the measured activation energies of eight whole etches of Si and SiO₂, and missed our mark. Three of those, all by halogens or their atoms, had a stage for which no path to a stable product was found, and the other five were off by 0.8 eV on average (about 80%). These checks, and any counts of repeated searches, are from calculations in our DFT code, another code. The quickest 26 of 28 steps that were searched afresh in both codes had the same sort of outcome, though in one a search found only a part of the path. Their r²SCAN+rVV10 barriers and other energies differed by a mean 0.018 eV (under 2%), and by at most 0.05 eV but for two reaction energies (0.13 and 0.28 eV), whose searches probably found different products. The other 2 weren't compared. RPBE has no dispersion term, so can put a state that dispersion binds, as it does a large adsorbed molecule, far too high. The methods' agreement is therefore also counted without it. A value “on a cluster” is a hybrid's on the slab, corrected to the named method on a cluster that is cut from it, and so isn't independent of that hybrid's. A relay comes back unchanged, so it can't change this energy. Any differences here only show which forms of the surface and the product each case's search found."], "members": [{"member": "H₂O", "note": "Its own record lists a doubt. Earlier steps pressed their atoms into a tight place, and the value includes the relief of any strain there. It's to the lowest product found. The path's own is +0.50 eV in r²SCAN+rVV10.", "r²SCAN+rVV10": 0.44, "HSE06-D3(BJ)": 0.58, "rev-vdW-DF2": 0.53, "RPBE": 1.11}, {"member": "NH₃", "note": "Earlier steps pressed their atoms into a tight place, and the value includes the relief of any strain there.", "r²SCAN+rVV10": 0.44, "HSE06-D3(BJ)": 0.58, "rev-vdW-DF2": 0.53, "RPBE": 1.11, "ωB97M-V on a cluster": 0.4}, {"member": "none", "note": "Earlier steps pressed their atoms into a tight place, and the value includes the relief of any strain there.", "r²SCAN+rVV10": 0.44, "HSE06-D3(BJ)": 0.58, "rev-vdW-DF2": 0.53, "RPBE": 1.11, "ωB97M-V on a cluster": 0.41}], "agreement": {"margin": 0.03, "all methods but RPBE and ωB97M-V on a cluster": {"on_each_member's_sign": {"agree": 3, "disagree": 0}, "on_each_pair's_order": {"agree": 0, "disagree": 0, "too_close_to_tell": 3}}, "all methods": {"on_each_member's_sign": {"agree": 3, "disagree": 0}, "on_each_pair's_order": {"agree": 0, "disagree": 0, "too_close_to_tell": 3}}, "HSE06-D3(BJ) against r²SCAN+rVV10": {"on_each_member's_sign": {"agree": 3, "disagree": 0}, "on_each_pair's_order": {"agree": 0, "disagree": 0, "too_close_to_tell": 3}, "mean_difference": 0.14, "mean_absolute_difference_as_percent_of_the_mean_size": 31.8, "mean_absolute_difference_in_changes_between_members_as_percent_of_their_mean_size": null}, "rev-vdW-DF2 against r²SCAN+rVV10": {"on_each_member's_sign": {"agree": 3, "disagree": 0}, "on_each_pair's_order": {"agree": 0, "disagree": 0, "too_close_to_tell": 3}, "mean_difference": 0.09, "mean_absolute_difference_as_percent_of_the_mean_size": 20.5, "mean_absolute_difference_in_changes_between_members_as_percent_of_their_mean_size": null}, "RPBE against r²SCAN+rVV10": {"on_each_member's_sign": {"agree": 3, "disagree": 0}, "on_each_pair's_order": {"agree": 0, "disagree": 0, "too_close_to_tell": 3}, "mean_difference": 0.67, "mean_absolute_difference_as_percent_of_the_mean_size": 152.3, "mean_absolute_difference_in_changes_between_members_as_percent_of_their_mean_size": null}, "ωB97M-V on a cluster against r²SCAN+rVV10": {"on_each_member's_sign": {"agree": 2, "disagree": 0}, "on_each_pair's_order": {"agree": 0, "disagree": 0, "too_close_to_tell": 1}, "mean_difference": -0.035, "mean_absolute_difference_as_percent_of_the_mean_size": 8.0, "mean_absolute_difference_in_changes_between_members_as_percent_of_their_mean_size": null}}}]}